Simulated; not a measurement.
{"material": "amorphous SiO₂/largely crystalline HfO₂ with an oxide layer of 75% Tm and 25% In", "family": "dipole layers between amorphous silica and largely crystalline hafnia", "design": {"dopant": "Tm", "codopant": "In", "share": 25}, "added_cations_1e14_per_cm2": {"In": 1.81, "Tm": 5.44}, "method": "Learned potentials made this structure. NEP89 quenched the two films, and PET-MAD relaxed them, and then, with every mass set to 25 u, melted the middle of the stack at 5000 K, held it at 3200 K for 4.5 ps, cooled it to 1400 K in 9 ps and then to 100 K, and relaxed it. r²SCAN in our DFT code at 500 eV (PAW, Γ point, dipole correction) then relaxed it for up to 12 steps, towards 0.12 eV/Å. Atoms tagged 0 stayed where the potentials put them, and those tagged 2 moved as one body. The undoped stacks' and crystalline oxides' values were calculated beforehand in our DFT code, with the same PAW files. A threshold shift is the vacuum step of a blank, which is the same stack with a layer of HfO₂, less this stack's. The learned potential is poor for open 4f shells, so it melted Lu in place of Tm, and only the DFT relaxation tells the two apart. There Tm is trivalent, with its 4f electrons held in the core, so their levels are left out of the gap.", "check_against_measurements": "This method missed its check: for six elements, differences between mean shifts were 0.32 V off, where 0.25 was allowed and predicting no change gives 0.44. That supports a large change's direction, and not its size. The other quantities are unchecked. No measured shift was compared for In. No measured shift was compared for Tm.", "limits": "There is no silicon channel, gate metal or fixed charge, and the layer was put at the interface by hand. The potentials have no explicit long-range electrostatics. PET-MAD's energies favour large dipoles more than r²SCAN's do, so it probably exaggerates differences between layers. The slab's free faces can set its gap. The melt's height is fixed by an assumed volume for each oxide, which the added thickness mostly repeats.", "note": "This is one small glass. Its step scatters from glass to glass by 0.6 to 1.2 V, depending on the layer, so only the mean of many is a prediction. A state's shares are as our DFT code divides it among the atoms, and another division would give other shares.", "caution": "Some of these results are doubtful; see the notes after them.", "zero_of_the_shifts": "The blank only adds HfO₂ to HfO₂, which should shift nothing, yet its vacuum step lies 0.26 ± 0.05 V from that of the stack with no layer, for an unknown cause. So the zero of these shifts is unsure by about that much, and those from the blank were mostly more negative than the measured ones. This layer's mean shift is negative from the blank and positive from the stack with no layer, so the calculation doesn't show which way it moves a threshold.", "threshold_shift_of_all_cells_V": {"mean": -0.171, "standard_error": 0.075, "cells": 128, "mean_from_the_stack_with_no_layer": 0.094}, "r2SCAN": {"vacuum_step_hafnia_less_silica_eV": -1.262, "slab_gap_eV": 3.546, "highest_filled_state_shares": {"O": 0.94, "Si": 0.0, "Hf": 0.06, "Tm": 0.0, "In": 0.0}, "lowest_empty_state_shares": {"O": 0.49, "Si": 0.0, "Hf": 0.21, "Tm": 0.0, "In": 0.3}, "threshold_shift_V": -0.364, "largest_force_left_eV_per_angstrom": 0.105, "dopants": {"In": {"effective_coordination_number": 4.82, "oxygen_bond_angstrom": 2.159, "share_of_its_oxygens_on_Si": 0.09, "share_of_its_oxygens_on_Hf": 0.91}, "Tm": {"effective_coordination_number": 5.24, "oxygen_bond_angstrom": 2.216, "share_of_its_oxygens_on_Si": 0.57, "share_of_its_oxygens_on_Hf": 0.57}}, "Si_O_Si_bridges": 40, "oxygens_on_one_Si": 16, "O_O_bonds": 0}, "structure_from_the_learned_potentials": {"cell_angstrom": [10.5, 10.5, 29.0], "elements": "O Si O O O O O O O O O O O Si Si Si O O Si Si O O O O Si Si O Si Si O Si O Si O O O O Si O Si Si O O O Si O O O O O Si O O O O O O O Si O Si O Si O O Si Si Si Si O O O O Hf O O O Hf O O O Hf O O Hf O O Hf Hf O O Hf O O O O Hf O O O O Hf Hf O Hf O Hf Hf O Hf O O O Hf O O Hf O O Hf O O O Hf Hf O Hf O O O O Hf Hf O O Hf O O O O O Hf O O O O O Tm Tm Tm O O Tm O O O Tm O In Tm O In O O", "tags": "10011000111011110011001000001110011011000111110101101001111000011100110012112122211122112221111112212122222121121222112122112111221221122111222111111111111111111111", "positions_angstrom": [[9.89, 10.347, 12.055], [8.002, 7.991, 6.047], [7.133, 3.147, 7.418], [7.931, 6.558, 9.502], [0.8, 4.718, 9.981], [8.863, 3.274, 5.51], [6.727, 7.056, 5.66], [1.797, 2.548, 8.497], [9.761, 4.545, 12.099], [4.474, 4.992, 12.487], [3.469, 8.684, 10.496], [3.029, 1.208, 6.583], [8.663, 0.67, 14.309], [5.562, 10.385, 11.976], [9.935, 10.381, 13.693], [2.399, 7.924, 11.41], [7.755, 9.486, 5.385], [6.931, 1.698, 5.161], [4.691, 4.327, 11.036], [0.49, 6.433, 18.608], [6.109, 5.636, 7.793], [7.339, 0.576, 7.521], [0.013, 2.444, 10.596], [2.779, 5.827, 8.399], [5.842, 5.8, 6.206], [6.678, 1.872, 8.288], [9.803, 2.257, 7.966], [6.895, 0.259, 5.963], [4.689, 9.093, 9.533], [2.375, 6.359, 10.997], [0.466, 3.815, 11.32], [10.271, 7.116, 8.178], [10.006, 3.238, 6.647], [0.862, 0.471, 14.263], [5.151, 2.794, 11.146], [5.298, 10.439, 5.965], [5.836, 5.296, 10.366], [6.706, 2.394, 11.371], [10.113, 4.796, 7.093], [2.876, 5.554, 6.799], [8.895, 7.682, 8.836], [7.213, 2.129, 9.822], [7.243, 3.456, 12.477], [5.463, 10.263, 10.34], [10.38, 9.702, 10.645], [6.114, 4.06, 15.136], [8.03, 8.326, 7.632], [3.388, 4.168, 10.139], [1.516, 6.285, 6.214], [0.421, 5.633, 14.246], [9.581, 4.799, 13.694], [4.183, 9.732, 8.13], [6.736, 1.001, 12.22], [0.881, 2.665, 5.998], [4.234, 6.1, 6.075], [9.22, 8.818, 9.937], [1.013, 8.644, 11.087], [2.726, 7.732, 12.974], [2.286, 5.275, 9.803], [3.01, 3.944, 6.605], [10.464, 6.344, 6.754], [6.355, 4.455, 5.391], [4.367, 0.51, 7.168], [1.687, 3.639, 12.373], [0.415, 0.27, 9.506], [6.342, 6.333, 9.23], [2.219, 2.569, 6.917], [7.271, 3.165, 5.805], [0.394, 1.871, 9.132], [5.561, 7.752, 9.279], [9.401, 7.14, 5.748], [5.075, 1.674, 8.071], [9.259, 3.518, 14.578], [9.278, 10.091, 23.411], [4.652, 5.8, 17.03], [7.911, 7.479, 16.355], [5.778, 8.628, 22.018], [9.372, 3.658, 19.793], [2.278, 0.85, 21.831], [2.279, 3.376, 22.019], [7.529, 0.884, 23.787], [8.293, 7.176, 18.505], [9.98, 6.351, 17.305], [4.452, 1.781, 15.823], [7.527, 7.509, 22.307], [4.026, 6.135, 23.779], [5.949, 9.404, 15.65], [3.92, 7.03, 18.547], [2.278, 10.093, 23.412], [4.029, 8.943, 23.839], [9.276, 0.845, 21.828], [6.28, 9.28, 19.766], [7.54, 7.812, 20.323], [8.026, 5.227, 19.124], [9.557, 8.918, 14.431], [4.117, 8.359, 16.994], [9.932, 7.106, 15.339], [4.028, 0.885, 23.782], [2.278, 8.626, 22.02], [10.114, 7.455, 19.513], [5.779, 6.102, 21.826], [2.444, 3.724, 19.579], [4.028, 2.26, 22.312], [9.278, 3.371, 22.023], [5.778, 4.844, 23.408], [7.525, 3.695, 23.838], [4.027, 7.511, 22.309], [5.83, 7.396, 16.292], [7.527, 8.943, 23.834], [4.419, 3.792, 16.418], [7.562, 0.34, 19.96], [0.529, 3.692, 23.838], [8.036, 9.256, 18.262], [5.779, 10.094, 23.411], [9.28, 8.622, 22.02], [0.525, 6.133, 23.788], [9.526, 0.063, 19.093], [4.067, 8.773, 19.931], [9.282, 6.094, 21.827], [4.485, 10.487, 16.713], [2.272, 6.099, 21.829], [4.029, 3.694, 23.837], [5.719, 3.337, 18.154], [2.754, 0.059, 19.802], [0.528, 7.506, 22.313], [1.135, 7.885, 15.757], [6.898, 1.766, 18.516], [2.833, 3.563, 17.739], [0.529, 8.942, 23.839], [7.528, 6.136, 23.779], [6.064, 7.464, 18.467], [2.278, 4.843, 23.411], [7.527, 2.258, 22.313], [0.63, 2.666, 20.233], [5.26, 6.88, 14.484], [0.528, 2.257, 22.312], [5.778, 3.377, 22.017], [5.433, 0.251, 18.518], [4.01, 5.241, 19.746], [0.845, 10.196, 19.798], [5.781, 0.851, 21.83], [9.278, 4.842, 23.411], [0.526, 0.882, 23.783], [1.987, 6.925, 18.419], [8.469, 5.979, 13.961], [5.879, 8.952, 12.591], [4.203, 0.39, 12.788], [8.127, 9.892, 16.036], [4.294, 8.785, 13.918], [2.952, 1.605, 14.103], [0.539, 4.922, 19.25], [7.272, 1.333, 16.601], [2.515, 5.281, 13.464], [3.142, 3.789, 14.805], [2.698, 0.101, 17.809], [3.524, 2.043, 20.099], [6.4, 5.333, 13.514], [7.429, 3.008, 20.254], [1.335, 9.849, 16.198], [7.522, 2.438, 14.608], [3.153, 10.177, 15.162], [6.052, 4.654, 19.854], [9.078, 2.038, 18.624], [10.051, 10.288, 17.164]]}, "structure_after_r2SCAN": {"cell_angstrom": [10.5, 10.5, 29.0], "elements": "O Si O O O O O O O O O O O Si Si Si O O Si Si O O O O Si Si O Si Si O Si O Si O O O O Si O Si Si O O O Si O O O O O Si O O O O O O O Si O Si O Si O O Si Si Si Si O O O O Hf O O O Hf O O O Hf O O Hf O O Hf Hf O O Hf O O O O Hf O O O O Hf Hf O Hf O Hf Hf O Hf O O O Hf O O Hf O O Hf O O O Hf Hf O Hf O O O O Hf Hf O O Hf O O O O O Hf O O O O O Tm Tm Tm O O Tm O O O Tm O In Tm O In O O", "tags": "10011000111011110011001000001110011011000111110101101001111000011100110012112122211122112221111112212122222121121222112122112111221221122111222111111111111111111111", "positions_angstrom": [[10.021, 10.394, 11.95], [8.002, 7.991, 6.047], [7.133, 3.147, 7.418], [7.948, 6.549, 9.501], [0.845, 4.699, 9.964], [8.863, 3.274, 5.51], [6.727, 7.056, 5.66], [1.797, 2.548, 8.497], [9.821, 4.52, 12.049], [4.521, 4.94, 12.432], [3.535, 8.705, 10.499], [3.029, 1.208, 6.583], [8.86, 0.775, 14.206], [5.674, 10.391, 11.886], [10.103, 10.457, 13.577], [2.436, 7.915, 11.35], [7.755, 9.486, 5.385], [6.931, 1.698, 5.161], [4.736, 4.292, 10.983], [0.708, 6.496, 18.41], [6.109, 5.636, 7.793], [7.339, 0.576, 7.521], [0.072, 2.408, 10.588], [2.779, 5.827, 8.399], [5.842, 5.8, 6.206], [6.678, 1.872, 8.288], [9.803, 2.257, 7.966], [6.895, 0.259, 5.963], [4.739, 9.099, 9.509], [2.456, 6.334, 10.981], [0.53, 3.783, 11.295], [10.271, 7.116, 8.178], [10.006, 3.238, 6.647], [1.044, 0.519, 14.116], [5.217, 2.765, 11.09], [5.298, 10.439, 5.965], [5.878, 5.292, 10.36], [6.782, 2.402, 11.318], [10.113, 4.796, 7.093], [2.876, 5.554, 6.799], [8.895, 7.682, 8.836], [7.28, 2.133, 9.782], [7.315, 3.488, 12.382], [5.564, 10.276, 10.254], [10.433, 9.685, 10.559], [6.264, 4.193, 14.978], [8.03, 8.326, 7.632], [3.44, 4.129, 10.078], [1.516, 6.285, 6.214], [0.515, 5.637, 14.148], [9.646, 4.84, 13.628], [4.183, 9.732, 8.13], [6.835, 1.016, 12.177], [0.881, 2.665, 5.998], [4.234, 6.1, 6.075], [9.218, 8.827, 9.923], [1.044, 8.585, 10.96], [2.754, 7.763, 12.919], [2.33, 5.242, 9.795], [3.01, 3.944, 6.605], [10.464, 6.344, 6.754], [6.355, 4.455, 5.391], [4.367, 0.51, 7.168], [1.766, 3.646, 12.332], [0.453, 0.244, 9.414], [6.364, 6.332, 9.218], [2.219, 2.569, 6.917], [7.271, 3.165, 5.805], [0.407, 1.852, 9.107], [5.585, 7.746, 9.255], [9.401, 7.14, 5.748], [5.075, 1.674, 8.071], [9.271, 3.595, 14.534], [9.528, 10.155, 23.205], [4.846, 5.861, 16.867], [8.129, 7.562, 16.181], [6.028, 8.692, 21.812], [9.616, 3.706, 19.584], [2.528, 0.915, 21.625], [2.529, 3.44, 21.813], [7.779, 0.949, 23.581], [8.52, 7.23, 18.315], [10.187, 6.387, 17.124], [4.746, 1.859, 15.558], [7.777, 7.573, 22.101], [4.277, 6.2, 23.572], [6.153, 9.451, 15.468], [4.124, 7.105, 18.361], [2.529, 10.157, 23.206], [4.279, 9.007, 23.632], [9.526, 0.909, 21.622], [6.507, 9.321, 19.58], [7.782, 7.859, 20.123], [8.247, 5.284, 18.906], [9.721, 8.994, 14.286], [4.336, 8.434, 16.795], [10.108, 7.178, 15.182], [4.279, 0.949, 23.576], [2.529, 8.69, 21.814], [10.35, 7.542, 19.309], [6.029, 6.166, 21.62], [2.676, 3.809, 19.406], [4.278, 2.324, 22.106], [9.528, 3.435, 21.816], [6.028, 4.909, 23.202], [7.775, 3.759, 23.631], [4.277, 7.576, 22.103], [6.034, 7.445, 16.115], [7.777, 9.007, 23.628], [4.621, 3.857, 16.252], [7.785, 0.382, 19.81], [0.78, 3.756, 23.631], [8.234, 9.322, 18.093], [6.029, 10.158, 23.205], [9.53, 8.686, 21.813], [0.776, 6.197, 23.581], [9.757, 0.104, 18.938], [4.3, 8.8, 19.755], [9.532, 6.159, 21.62], [4.769, 10.597, 16.529], [2.523, 6.164, 21.622], [4.279, 3.759, 23.631], [5.94, 3.385, 17.97], [3.014, 0.13, 19.608], [0.778, 7.57, 22.106], [1.307, 7.951, 15.605], [7.109, 1.809, 18.377], [3.051, 3.597, 17.58], [0.779, 9.006, 23.633], [7.778, 6.2, 23.573], [6.289, 7.51, 18.27], [2.528, 4.908, 23.204], [7.777, 2.322, 22.107], [0.867, 2.727, 20.03], [5.366, 6.927, 14.34], [0.779, 2.321, 22.105], [6.028, 3.441, 21.811], [5.614, 0.315, 18.391], [4.238, 5.325, 19.563], [1.109, 10.28, 19.598], [6.031, 0.915, 21.624], [9.528, 4.907, 23.205], [0.776, 0.947, 23.577], [2.2, 6.985, 18.193], [8.576, 6.065, 13.816], [5.977, 8.949, 12.474], [4.313, 0.398, 12.666], [8.327, 9.929, 15.895], [4.379, 8.81, 13.822], [3.093, 1.682, 13.958], [0.763, 4.997, 19.071], [7.384, 1.33, 16.468], [2.605, 5.333, 13.409], [3.259, 3.84, 14.73], [2.961, 0.196, 17.63], [3.774, 2.13, 19.911], [6.51, 5.425, 13.314], [7.672, 3.083, 20.059], [1.562, 9.907, 16.088], [7.559, 2.454, 14.492], [3.346, 10.292, 15.051], [6.279, 4.737, 19.62], [9.294, 2.069, 18.442], [10.266, 10.334, 17.02]]}, "notes_on_the_results": {"known_limit": "Where our DFT code holds a lanthanide's 4f shell in the core, it uses pslibrary's PAW files with an added f projector. That projector was set by agreement with VASP, so a repeat in VASP isn't wholly independent. "}, "run_times": ["melt and quench of 2 cells with the learned potential PET-MAD, 64 runs (164 atoms): 2,062 to 6,628 s each on 4 vCPUs (AMD EPYC, Intel Xeon).", "r²SCAN relaxation in our DFT code, 128 runs (164 atoms): 166 to 1,168 s each on 16 vCPUs (AMD EPYC, Intel Xeon).", "HSE06 single point in our DFT code, 4 runs (164 atoms): 522 to 1,091 s each on 16 vCPUs (AMD EPYC, Intel Xeon)."]}